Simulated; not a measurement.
{"formula": "Sr4In2Ga", "space_group": "R-3m", "property": "electric field gradients and quadrupole couplings", "method": {"name": "r²SCAN", "program": "our DFT code", "known_error": "In our tests on 74 crystals, none a known magnet or with a U, 83 quadrupole couplings lay typically 10% from the measured ones, but small ones can be far off, and in four salts with nearly degenerate d orbitals Fe's Mössbauer splittings were mostly 1.6 to 3 times too large."}, "notes": ["The gradients are for atoms at rest. Vzz is the tensor's principal value of largest size. A coupling is the size of eQVzz/h, for the isotope's tabulated quadrupole moment Q (Stone, IAEA, INDC(NDS)-0833, 2021). A site's number counts its element's sites in the structure's order.", "Spin–orbit coupling is left out, which can move the gradients at and beside In. In our tests it moved some heavy elements' by next to nothing, and Bi's in Bi₂Se₃ by over half.", "The gradients are those of the magnetic state, whose order, uneven filling of the orbitals or slight distortion can give a site a gradient or an asymmetry that the structure's symmetry forbids. Where it makes a site's atoms differ, the largest is given. An NQR line leaves out the hyperfine field of that order, which would split it."], "caution": "Some of these results are doubtful; see the notes after them.", "values": {"sites": {"Sr1": {"Vzz_1e21_V_per_m2": -2.47, "asymmetry": 0.0, "isotope": "87Sr", "quadrupole_coupling_size_MHz": 18.2, "highest_NQR_line_MHz": 3.03}, "Sr2": {"Vzz_1e21_V_per_m2": 2.19, "asymmetry": 0.0, "isotope": "87Sr", "quadrupole_coupling_size_MHz": 16.1, "highest_NQR_line_MHz": 2.69}, "In": {"Vzz_1e21_V_per_m2": -1.5, "asymmetry": 0.0, "isotope": "115In", "quadrupole_coupling_size_MHz": 28.0, "highest_NQR_line_MHz": 4.66}, "Ga": {"Vzz_1e21_V_per_m2": 0.04, "asymmetry": 0.0, "Vzz_axis": "along c (towards a neighbouring Sr)", "isotope": "69Ga", "quadrupole_coupling_size_MHz": 0.166, "highest_NQR_line_MHz": 0.083}}}, "structure": {"cell": {"a": 5.668, "c": 28.002}, "sites": [["Sr", "6c", 0, 0, 0.123], ["Sr", "6c", 0, 0, 0.3732], ["In", "6c", 0, 0, 0.2506], ["Ga", "3a", 0, 0, 0]], "relaxed_in": "r²SCAN", "starting_structure": "a calculated one from the Alexandria database"}, "ground_state": {"method": "r²SCAN", "program": "our DFT code", "energy_above_hull_meV_per_atom": 86, "magnetic_order": "ferrimagnetic"}, "repeats": [{"of": "a calculation of field gradients", "report": ["Electric field gradients at Ga, by VASP in r²SCAN, for the crystal at rest. Vzz is the tensor's principal value of largest size, in 10²¹ V/m², and η its asymmetry. C_Q is the size of eQVzz/h, for ⁶⁹Ga, which has spin 3/2 and Q = +171 mb. Every atom is held where it was in our DFT code's calculation of the field gradients.", "Ga: Vzz = +0.032 along c (towards a neighbouring Sr) and η = 0, so ⁶⁹Ga has C_Q = 0.133 MHz and its NQR line at 0.067 MHz.", "Vzz at other sites: Sr1 −2.59, Sr2 +2.29, In −1.32.", "Spin–orbit coupling is left out, which can move the gradients at and beside In.", "In our tests in r²SCAN, gradients of under 10²¹ V/m² differed between the two codes by 0.09 × 10²¹ or more at one site in ten.", "The number of sites follows from the structure, which the repeat holds, so it isn't checked."]}], "notes_on_the_results": {"notes": ["By Löwdin's projections, Ga's p orbital along the axis of Vzz holds 0.67 electrons, and the two across it 0.66 each on average. These counts move charge from anions to cations, so they compare only between sites with like neighbours, and to about 0.03 electron. In our tests an imbalance of under 0.2 electron followed the gradient poorly.", "At Sr1, Sr2 and In, a coarser mesh of k-points may change the gradient by up to a quarter, or by 0.04 × 10²¹ V/m² where it is small.", "The remaining notes are on the crystal's structure and ground state.", "DFT often gives a metal weak moments that the real one lacks, so this one's may not be real."]}, "run_times": {"this_property": ["Our DFT code, r²SCAN single point with electric field gradients, 2 runs (7 atoms, spin-polarised): 43 s (864 k-points) and 1.8 min (1,728 k-points) on 16 vCPUs.", "Our DFT code, r²SCAN single point (7 atoms, 392 k-points, spin-polarised): 26 s on 16 vCPUs (Intel Xeon).", "Together these used 48 vCPU-minutes."]}}